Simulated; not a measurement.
{"formula": "CuBO2", "space_group": "I-42d", "property": "point defect", "of": {"defect": "Mg on Cu's site"}, "method": {"name": "HSE06 supercell at one k-point, with the atoms held where r²SCAN left them after a search in PBEsol, and corrected for its size", "program": "VASP 6.6.1, with our DFT code for the band gap and the permittivities, and pydefect 0.10.1 for the correction"}, "notes": ["Charges from +1 to −1 were calculated, in a supercell of 104 atoms whose images lie 9.7 Å apart. There, at one mean-value k-point, away from Γ, VASP relaxed ten defect structures with PBEsol, and then, with r²SCAN, the best at each charge that the defect held. A relaxation stops, often at its first step in the second functional, once it is predicted to gain under 4 meV more in the first or 8 meV in the second, and that gain is counted. One that runs out of steps may have up to 50 meV left. The size correction (after Kumagai and Oba) uses a static permittivity of 9.9 to 11.2 by axis.", "Only the nearest neighbours are listed, so longer bonds may be left out.", "The remaining notes are on the crystal's structure and ground state.", "r²SCAN binds monovalent Cu in oxides too weakly against divalent Cu and the metal, by about 0.1 eV for each Cu atom in our test against measurement. So it makes Cu₂O unstable against CuO and Cu, though the real one is stable.", "r²SCAN puts Cu's and Ag's filled d levels too high, so such a compound's gap is typically 0.8 to 1.5 eV too narrow, and can close."], "caution": "Some of these results are doubtful; see the notes after them.", "values": {"host_band_gap_eV": 2.9, "stable_charges": [1, 0], "transition_levels": [{"charges": "+1/0", "above_valence_band_eV": 2.84, "below_conduction_band_eV": 0.07, "kind": "shallow donor"}]}, "structure": {"cell": {"a": 4.326, "c": 6.856}, "sites": [["Cu", "4a", 0, 0, 0], ["B", "4b", 0, 0, 0.5], ["O", "8d", 0.3694, 0.25, 0.125]], "relaxed_in": "r²SCAN", "starting_structure": "a guess, made by putting other elements into a known structure and scaling its cell"}, "ground_state": {"method": "r²SCAN", "program": "our DFT code", "energy_above_hull_meV_per_atom": 232, "magnetic_order": "none"}, "notes_on_the_results": {"notes": ["VASP then ran HSE06 on two of the defect's structures and on the perfect cell, with the atoms held. Those are the states that were stable in r²SCAN or might become so, and the hybrid hasn't tested any other charge. The valence-band top is the perfect cell's highest level, moved by r²SCAN's step from its k-point to the true top, and the gap of 2.9 eV is HSE06's by our DFT code.", "As the Fermi level rises through the gap, the defect's charge goes from +1 to 0. (+1/0) is shallow: no deeper state of its electron was found, and a hydrogen-like model with a calculated band mass of 0.53 free-electron masses binds it by roughly 0.068 eV. No negative state was found to be stable in the gap.", "Counting from the valence-band top, the study from r²SCAN's energies, in the same gap, has (+1/0) shallow, about 0.068 eV from the conduction-band bottom by a hydrogen-like model.", "At a charge of +1, it has 4 O at 2.01 Å, where Cu had 4 O at 2.11 Å.", "In HSE06 some of the charge is in a band at a charge of 0, so that state is left out.", "At a charge of −1 the extra electrons spread widely from each of the search's usual starting structures that settled in PBEsol, whose conduction band lies too low. So four distorted starting structures were relaxed again at a k-point where that band lies 0.92 eV higher. None gave a settled structure with those electrons localised in the gap. A DX centre isn't ruled out.", "These further numbers aren't settled. A state at a charge of 0 isn't counted, since some of the charge is in a band. If it is counted, then by HSE06's own states, at +1 and 0, (+1/0) lies 0.02 eV inside the conduction band. The energy of so spread an electron depends on the cell. At its one k-point, the perfect crystal's lowest empty level lies 0.41 eV above the conduction-band bottom, and the electron gains up to 0.16 eV by exchange with itself.", "A shallow level's depth isn't the hybrid's own, since the model takes its mass and permittivity from the study in r²SCAN. HSE06 often makes so wide a gap too narrow, by a few tenths of an eV or, in the widest, by over 2 eV, so levels may lie further from one edge or both than is given, and one just inside the true gap may be missed."], "on_the_method": {"known_error": "Twenty donors' levels were 0.13 eV from measured ones on average, but the eight deeper than 0.1 eV were 0.3 off and the worst 1.2."}}, "run_times": {"this_property": ["Our DFT code, r²SCAN single point (8 atoms, 128 k-points): 5 s on 4 vCPUs (AMD EPYC).", "Our DFT code, HSE06 single point with band energies (8 atoms, 245 k-points, bands at 1 k-point): 13 min on 16 vCPUs (AMD EPYC).", "Our DFT code, r²SCAN single point with band energies (8 atoms, 7×7×7 k-mesh, bands at 4 k-points): 8 s on 4 vCPUs (AMD EPYC).", "Our DFT code, r²SCAN DFPT Γ-point phonons, permittivity and Born charges with their ground state (8 atoms, 7×7×7 k-mesh, further k-points of its own for the field's response): 22 s on 16 vCPUs (AMD EPYC).", "pydefect, finite-size charge corrections, 10 runs: 2 to 3 s each on 4 vCPUs, summing to 21 s.", "Its runs, timed or not, include those on the perfect crystal, and the semilocal search for the defect's structures."]}}